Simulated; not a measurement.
{"property": "migration barrier of a dopant or an impurity", "host": "SrTiO3", "host_structure": "tetragonal", "guest": "Mn", "defect": "interstitial Mn", "charge": 2, "unpaired_electrons": 3, "choice_of_charge": "A rough first look in r²SCAN tried the charges +3, +2, +1 and 0, and set aside +1 and 0, for which it had no lowest form that held its carriers. This one was taken as the lowest of the rest over part of the gap. It needn't be the stable one at a given Fermi level.", "definition": "The highest point of the lowest path that was found on which the guest can travel without end in at least one direction, counted from the defect's lowest form (a form is a relaxed local minimum), at a fixed charge and spin. As for diffusion in equilibrium, the path needn't pass through that form, though a guest that starts there has to get out of it first. The guest may take a host atom's site while that atom stays beside it (within 3.3 Å for the lowest form, unless the path has a lower one, and about 4.7 Å on the way, or 0.3 Å more in the larger cell). It leaves out the energy to form the defect, and any trapping at others.", "method": "Plane-wave PAW DFT in our DFT code, on the host's r²SCAN lattice, with the supercell fixed and all atoms free. Forms were relaxed from many starts and joined by climbing-image elastic bands, in r²SCAN at 420 eV, in 80 sites with one mean-value k-point. The search then went on from its low forms and hops in 270 sites with one mean-value k-point. In all it took 192 relaxations and 151 bands in r²SCAN. r²SCAN's barrier is from single points on the deciding structures, at 520 eV with 2×2×2 k-points. HSE06's adds to each of those the change from r²SCAN to HSE06 in the 80-site cell, where both relaxed the forms and the bands. HSE06 had no search of its own. The number of unpaired electrons was held, and a path on which it changes could be lower. A charged cell has a uniform background, and no correction, which would nearly cancel in a barrier. There is no zero-point, thermal, spin–orbit or added dispersion term.", "known_errors": "Against measured barriers of interstitials, r²SCAN missed 13 in covalent semiconductors, mostly silicon, by 0.11 eV on average (at worst 0.75 too low); 5 of H, Li and He in TiO₂, SnO₂ and In₂O₃ by 0.42 eV on average (at worst 1.15 too low); and 10 loosely measured ones, most in nitrides, by 0.43 eV on average (at worst 1.15 too low). HSE06 did about as well. None was of a halogen or in HfO₂, ZrO₂ or Al₂O₃, and a measured barrier can include trapping or be along a harder direction. The search can miss a lower form or path. A second one, with other random starts and twice the effort, moved 3 of 97 barriers by over 0.1 eV. VASP, on the same structures, came within 0.02 eV of 18 r²SCAN barriers of closed-shell defects in hosts with a gap, on average, and 0.11 at worst.", "doubts": ["Some of these results are doubtful; see the notes after them."], "migration_barrier_eV": {"r2SCAN": 1.89, "HSE06": 2.09}, "r2SCAN_barrier_is_for_travel": "in all three dimensions, to within about 0.05 eV", "directions": {"about": "These are r²SCAN's as relaxed, and those by extent count from form A. Directions and planes are in the conventional cell, and stand for their equivalents, which together may span more dimensions than one path does. All but the lowest had a lighter search, and so are upper bounds.", "r2SCAN_barriers_by_extent_of_travel_eV": {"within the (1 1 0) plane": 1.9}}, "path": {"about": "Structures and energies here are r²SCAN's as relaxed, before the final single points, and energies count from form A. A letter stands for all of a form's copies by symmetry, and a hop may be taken either way. Up to five of the lowest forms are listed, with those on the path. Other atoms than those named may lie well off their sites.", "forms": {"A": {"r2SCAN_energy_eV": 0.0, "is": "Mn between the sites. Nearest to the guest are 4 O at 1.88 Å."}, "B": {"r2SCAN_energy_eV": 0.05, "is": "Mn between the sites. Nearest to the guest are 4 O at 1.88 to 1.89 Å."}, "C": {"r2SCAN_energy_eV": 1.63, "is": "Mn between the sites. Nearest to the guest are 5 O at 1.91 to 2.04 Å and 1 Ti at 2.35 Å."}, "D": {"r2SCAN_energy_eV": 1.63, "is": "Mn between the sites. Nearest to the guest are 4 O at 1.83 to 1.95 Å and 1 Ti at 2.28 Å."}, "E": {"r2SCAN_energy_eV": 1.63, "is": "Mn between the sites. Nearest to the guest are 4 O at 1.83 to 1.95 Å and 1 Ti at 2.27 Å."}, "F": {"r2SCAN_energy_eV": 1.66, "is": "Mn between the sites. Nearest to the guest are 4 O at 1.83 to 1.95 Å and 1 Ti at 2.27 Å."}}, "hops": [{"hop": 1, "between": ["A", "E"], "largest_moves": "Mn by 1.1 Å", "r2SCAN_energies_along_it_eV": [0.0, 0.11, 0.21, 1.87, 1.65]}, {"hop": 2, "between": ["F", "E"], "largest_moves": "Mn by 0.8 Å, O by 0.7 Å, O by 0.7 Å, O by 0.7 Å and O by 0.6 Å", "r2SCAN_energies_along_it_eV": [1.66, 1.73, 1.69, 1.68, 1.63]}, {"hop": 3, "between": ["F", "B"], "largest_moves": "Mn by 1.1 Å", "r2SCAN_energies_along_it_eV": [1.66, 1.9, 0.2, 0.08, 0.05], "is_the_highest": true, "its_moments_or_occupations_change_on_the_way": true}], "a_sequence_of_hops_that_repeats": [1, 2, 3, 3, 2, 1], "at_the_highest_saddle": "Nearest to the guest are 4 O at 1.82 to 2.03 Å."}, "other_spins_with_energies_over_this_lowest_form": [{"unpaired_electrons": 5, "lowest_form_eV": {"r2SCAN_in_the_smaller_cell": 0.8}, "top_of_its_path_eV": {"r2SCAN_in_the_smaller_cell": 1.53}}], "r2SCAN_as_relaxed_by_sites_in_the_supercell_eV": {"80": 1.85, "270": 1.9, "80, for the larger cell's form and saddle": 1.85}, "structures": {"about": "The cells are the host's r²SCAN ones. The atoms are those within 4.5 Å of the guest, in Å from it, as r²SCAN relaxed them. The saddle needn't lie beside the lowest form.", "space_group": "I4/mcm (140)", "conventional_cell_ang": [[5.518, 0.0, 0.0], [0.0, 5.518, 0.0], [0.0, 0.0, 7.827]], "supercell_ang": [[-16.554, 0.0, 0.0], [0.0, 16.554, 0.0], [8.277, -8.277, -11.741]], "lowest_form": ["Mn 0.00 0.00 0.00", "O -1.32 1.33 0.16", "O 1.33 -1.33 -0.12", "O -1.34 -1.33 0.04", "O 1.33 1.34 0.01", "Sr 0.02 0.01 2.55", "Sr -0.03 0.04 -2.58", "Ti 0.00 -2.84 -0.08", "Ti -2.85 0.02 -0.10", "Ti 2.86 0.02 -0.08", "Ti 0.00 2.86 -0.09", "O -2.66 0.08 -1.97", "O -0.09 2.67 -1.97", "O 2.66 -0.06 2.00", "O 0.08 -2.68 2.00", "O -0.10 -2.81 -1.97", "O 2.83 0.08 -1.97", "O 0.08 2.84 2.00", "O -2.86 -0.06 2.00", "Sr -2.74 -2.73 1.93", "O 4.10 -1.38 0.02", "O 1.38 -4.10 -0.01", "O -1.39 -4.10 0.12", "O -1.40 4.10 0.01", "Sr 2.76 -2.73 1.93", "O -4.10 1.40 -0.02", "O 4.11 1.39 0.11", "O -4.11 -1.37 -0.12", "Sr -2.74 2.76 1.93", "O 1.37 4.12 -0.12", "Sr 2.75 2.77 1.93", "Sr 2.75 -2.73 -2.04", "O 1.40 -1.41 -3.91", "Sr -2.76 -2.74 -2.04", "O -1.43 1.42 3.90", "Sr 2.76 2.78 -2.04", "Sr -2.76 2.79 -2.04", "O -1.42 -1.39 3.99", "O 1.40 1.41 -4.00", "O -1.41 -1.40 -4.02", "O 1.39 1.41 4.02"], "highest_saddle": ["Mn 0.00 0.00 0.00", "O -0.67 0.14 -1.68", "O 0.62 1.69 0.67", "O -1.63 -0.95 0.51", "O 1.81 -0.08 -0.91", "Ti 0.92 1.60 -1.47", "Sr 1.27 -1.93 0.82", "O -0.38 -0.03 2.54", "Ti -1.94 -1.44 -1.38", "Sr -2.14 1.62 0.77", "O -0.42 -2.65 -1.26", "Ti 0.90 1.37 2.62", "O -0.41 2.94 -1.53", "O 2.30 0.05 2.45", "Ti -1.83 -1.38 2.60", "Sr 0.86 -1.37 -3.23", "O -3.41 -0.07 -1.38", "O -0.49 -2.78 2.49", "O 1.14 1.43 -3.34", "O 2.42 2.69 -1.28", "O 2.37 -2.85 -1.28", "Sr 3.62 1.36 0.66", "O -0.61 2.76 2.78", "O 3.75 -1.46 0.65", "O -3.20 0.11 2.58", "Sr -1.96 1.45 -3.32", "O -1.99 -1.52 -3.30", "Ti 3.70 -1.44 -1.29", "Sr 0.88 4.19 0.67", "O -3.17 -2.79 -1.13", "O -3.18 2.73 -1.31", "O 2.22 2.84 2.51", "O 0.94 -4.28 0.63", "Ti 0.88 -4.20 -1.33"]}, "notes_on_the_results": {"doubts": ["If the spin changes on the way, to 5 unpaired electrons, the barrier in r²SCAN in the smaller cell could be as low as 1.53 eV. The crossing between the spins wasn't calculated."]}, "warnings_in_any_run_including_those_set_aside": {"cutoff_below_recommended": "The cutoff of 420 eV is below the recommended 500 eV.", "changed_orbitals": "An atom's p, d or f electrons moved to other orbitals or atoms between two SCF runs.", "changed_spin": "The magnetic moment of an atom or the cell changed by 0.7 Bohr magnetons between two SCF runs.", "neb_electronic_states": "The barrier may be based on energies from two different electronic states.", "neb_end_point": "The last end point is at least 0.432 eV higher than another geometry on the same side of the energy maximum, so the barrier from this end point is underestimated.", "barrier_in_doubt": "The path is highest at an end point, so it has no barrier, to the accuracy of force_tolerance.", "gap_may_close": "At the last end point: The band gap may be spurious or overestimated because this calculation uses exact exchange with too few k-points."}, "run_times": ["a first look at one charge, with several r²SCAN relaxations side by side, in our DFT code (81 atoms): 635 s on 16 vCPUs (AMD EPYC).", "a stretch of the search, which is many r²SCAN relaxations and elastic bands, in our DFT code, 6 runs (81 atoms): 1,162 to 7,054 s each on 16 vCPUs (AMD EPYC).", "r²SCAN single point, in our DFT code, 7 runs (81 atoms): 18 to 41 s each on 16 vCPUs (AMD EPYC).", "a stretch of the search, which is many r²SCAN relaxations and elastic bands, in our DFT code, 9 runs (271 atoms): 4,653 to 13,044 s each on 32 vCPUs (AMD EPYC).", "r²SCAN single point, at the higher cutoff and on the finer mesh, in our DFT code, 11 runs (271 atoms): 773 to 976 s each on 16 vCPUs (AMD EPYC).", "relaxations in r²SCAN and then in HSE06, in our DFT code, 5 runs (81 atoms): 148 to 262 s each on 16 vCPUs (AMD EPYC).", "elastic bands in r²SCAN and then in HSE06, with their ends' relaxations, in our DFT code, 6 runs (81 atoms): 1,252 to 3,217 s each on 16 vCPUs (AMD EPYC).", "HSE06 single point, in our DFT code, 2 runs (81 atoms): 68 to 138 s each on 16 vCPUs (AMD EPYC)."]}